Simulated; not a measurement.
{"material": "amorphous SiO₂/largely crystalline HfO₂ with an oxide layer of 75% Ho and 25% Ti", "family": "dipole layers between amorphous silica and largely crystalline hafnia", "design": {"dopant": "Ti", "codopant": "Ho", "share": 75}, "added_cations_1e14_per_cm2": {"Ho": 5.44, "Ti": 1.81}, "method": "Learned potentials made this structure. NEP89 quenched the two films, and PET-MAD relaxed them, and then, with every mass set to 25 u, melted the middle of the stack at 5000 K, held it at 3200 K for 4.5 ps, cooled it to 1400 K in 9 ps and then to 100 K, and relaxed it. r²SCAN in our DFT code at 500 eV (PAW, Γ point, dipole correction) then relaxed it for up to 12 steps, towards 0.12 eV/Å. Atoms tagged 0 stayed where the potentials put them, and those tagged 2 moved as one body. The undoped stacks' and crystalline oxides' values were calculated beforehand in our DFT code, with the same PAW files. A threshold shift is the vacuum step of a blank, which is the same stack with a layer of HfO₂, less this stack's. The learned potential is poor for open 4f shells, so it melted Y in place of Ho, and only the DFT relaxation tells the two apart. There Ho is trivalent, with its 4f electrons held in the core, so their levels are left out of the gap.", "check_against_measurements": "This method missed its check: for six elements, differences between mean shifts were 0.32 V off, where 0.25 was allowed and predicting no change gives 0.44. That supports a large change's direction, and not its size. The other quantities are unchecked. No measured shift was compared for Ho. Measured with Ti alone, in other stacks: about +0.25 V for 1 nm of its oxide (Maeng et al., Applied Physics Letters 96, 082905, 2010).", "limits": "There is no silicon channel, gate metal or fixed charge, and the layer was put at the interface by hand. The potentials have no explicit long-range electrostatics. PET-MAD's energies favour large dipoles more than r²SCAN's do, so it probably exaggerates differences between layers. The slab's free faces can set its gap. The melt's height is fixed by an assumed volume for each oxide, which the added thickness mostly repeats.", "note": "This is one small glass. Its step scatters from glass to glass by 0.6 to 1.2 V, depending on the layer, so only the mean of many is a prediction. A state's shares are as our DFT code divides it among the atoms, and another division would give other shares.", "caution": "Some of these results are doubtful; see the notes after them.", "zero_of_the_shifts": "The blank only adds HfO₂ to HfO₂, which should shift nothing, yet its vacuum step lies 0.26 ± 0.05 V from that of the stack with no layer, for an unknown cause. So the zero of these shifts is unsure by about that much, and those from the blank were mostly more negative than the measured ones. This layer's mean shift is negative from the blank and positive from the stack with no layer, so the calculation doesn't show which way it moves a threshold.", "threshold_shift_of_all_cells_V": {"mean": -0.199, "standard_error": 0.074, "cells": 127, "mean_from_the_stack_with_no_layer": 0.061}, "r2SCAN": {"vacuum_step_hafnia_less_silica_eV": -1.506, "slab_gap_eV": 2.709, "highest_filled_state_shares": {"Si": 0.0, "O": 0.95, "Hf": 0.04, "Ti": 0.0, "Ho": 0.0}, "lowest_empty_state_shares": {"Si": 0.02, "O": 0.21, "Hf": 0.0, "Ti": 0.77, "Ho": 0.0}, "threshold_shift_V": -0.469, "largest_force_left_eV_per_angstrom": 0.072, "dopants": {"Ho": {"effective_coordination_number": 5.56, "oxygen_bond_angstrom": 2.273, "share_of_its_oxygens_on_Si": 0.41, "share_of_its_oxygens_on_Hf": 0.59}, "Ti": {"effective_coordination_number": 4.1, "oxygen_bond_angstrom": 1.86, "share_of_its_oxygens_on_Si": 0.67, "share_of_its_oxygens_on_Hf": 0.44}}, "Si_O_Si_bridges": 40, "oxygens_on_one_Si": 16, "O_O_bonds": 0}, "structure_from_the_learned_potentials": {"cell_angstrom": [10.5, 10.5, 29.0], "elements": "Si Si O O O Si O Si Si O O Si O O Si O O O O O O Si O O Si Si Si Si O O O Si O O O O Si O Si O O O O O Si O O O Si O O Si O Si O O Si O O O Si O Si O O O O O Si O Si O O O O Hf O Hf O Hf O O Hf O Hf Hf O O Hf O O O Hf O Hf O Hf O O O Hf O Hf O Hf Hf O Hf O O O O O O O O O O O O Hf O O O O Hf Hf O O Hf O O O Hf Hf Hf O Hf O O Hf O O O O O Ti O Ho O Ho O O Ti Ho O O O O O O Ho Ho Ho O", "tags": "011011000100011110110110101111011001110111111100100100111010000011000100212111112222122221121212211111221112212111212121221212121222212221112211111111111111111111111", "positions_angstrom": [[5.265, 9.789, 6.154], [7.557, 5.747, 9.182], [10.374, 6.52, 13.096], [4.364, 3.748, 6.559], [8.612, 5.304, 10.351], [0.748, 7.053, 11.852], [2.082, 4.79, 7.209], [4.171, 7.804, 8.167], [0.012, 1.104, 6.881], [3.279, 9.649, 11.847], [4.382, 6.175, 7.886], [0.307, 8.926, 5.889], [2.952, 1.602, 7.364], [8.415, 3.631, 13.126], [9.203, 8.954, 11.125], [0.639, 5.946, 10.682], [4.351, 2.572, 15.246], [5.263, 8.869, 7.531], [10.26, 3.452, 11.278], [8.925, 0.039, 15.437], [6.665, 4.502, 8.679], [3.61, 8.166, 11.312], [1.787, 2.933, 9.1], [0.81, 10.486, 5.992], [9.819, 1.386, 15.066], [8.231, 9.89, 6.126], [0.27, 5.572, 14.366], [3.604, 3.95, 14.9], [3.555, 4.143, 13.222], [3.788, 1.812, 11.998], [0.596, 0.721, 8.379], [6.991, 4.128, 13.682], [8.15, 5.952, 17.817], [3.448, 6.298, 5.518], [4.139, 8.991, 5.228], [0.506, 4.099, 13.697], [3.904, 0.473, 11.068], [7.158, 2.665, 10.443], [2.056, 1.378, 8.697], [2.403, 7.258, 12.044], [9.2, 8.197, 9.701], [9.576, 5.421, 15.438], [6.562, 6.69, 10.113], [5.939, 3.117, 12.941], [10.124, 4.733, 10.265], [5.408, 0.139, 10.727], [1.498, 8.148, 5.098], [10.365, 4.466, 8.685], [9.956, 3.22, 12.86], [6.758, 9.815, 5.467], [2.825, 8.132, 7.309], [6.002, 3.335, 9.622], [8.307, 6.558, 7.978], [2.994, 7.885, 5.701], [3.839, 8.0, 9.743], [2.869, 0.592, 9.816], [4.481, 3.265, 12.184], [8.932, 0.849, 6.518], [7.997, 8.192, 12.034], [9.318, 9.075, 5.2], [3.603, 5.219, 6.779], [0.397, 2.699, 6.77], [4.455, 2.186, 7.165], [5.073, 0.924, 6.328], [4.828, 3.898, 10.71], [0.197, 8.546, 11.64], [5.297, 2.321, 8.564], [10.45, 8.149, 7.307], [1.056, 3.74, 7.879], [4.884, 7.596, 12.179], [9.045, 8.014, 8.137], [8.076, 9.159, 7.559], [2.195, 5.722, 23.842], [4.101, 8.716, 18.929], [9.191, 5.722, 23.839], [8.201, 8.046, 18.584], [7.568, 8.187, 16.659], [4.644, 6.924, 19.519], [9.632, 7.15, 19.719], [7.382, 0.76, 19.831], [9.184, 2.912, 23.898], [2.19, 0.471, 23.848], [0.442, 1.763, 23.476], [0.446, 0.51, 21.893], [6.997, 9.694, 15.212], [9.197, 9.601, 22.379], [9.196, 0.473, 23.85], [0.441, 3.236, 22.09], [3.943, 7.011, 23.474], [5.657, 4.492, 20.222], [5.842, 9.861, 20.295], [5.692, 8.161, 23.902], [7.525, 5.035, 19.552], [5.688, 0.471, 23.835], [0.482, 8.926, 19.671], [7.45, 0.504, 21.892], [2.194, 4.349, 22.371], [9.359, 4.496, 20.208], [8.988, 9.5, 20.231], [2.197, 9.767, 20.35], [3.9, 3.536, 19.589], [5.546, 1.715, 19.385], [9.188, 4.347, 22.373], [7.429, 5.758, 21.892], [0.593, 5.736, 19.699], [3.961, 0.179, 19.643], [0.417, 0.391, 18.744], [5.686, 4.351, 22.375], [2.195, 2.914, 23.899], [8.119, 10.486, 18.072], [2.193, 8.164, 23.9], [6.667, 7.014, 19.588], [2.932, 8.155, 16.028], [2.637, 1.858, 19.531], [7.447, 8.482, 22.09], [9.122, 2.621, 15.835], [5.688, 5.719, 23.853], [0.598, 0.912, 15.991], [3.931, 0.502, 21.887], [1.878, 4.115, 20.291], [5.693, 9.593, 22.371], [5.685, 2.912, 23.899], [1.714, 7.332, 19.383], [3.944, 8.478, 22.082], [5.495, 8.184, 15.055], [3.938, 1.762, 23.468], [9.386, 4.208, 17.077], [3.94, 3.226, 22.074], [4.15, 3.222, 17.711], [7.442, 7.011, 23.476], [0.446, 8.482, 22.08], [0.447, 5.759, 21.887], [7.435, 3.232, 22.08], [0.413, 2.194, 19.898], [0.446, 7.015, 23.47], [2.194, 9.6, 22.373], [3.947, 5.755, 21.891], [4.426, 9.006, 16.917], [0.274, 2.927, 18.083], [4.998, 6.978, 17.496], [7.438, 1.765, 23.47], [9.198, 8.162, 23.902], [2.261, 3.918, 15.835], [7.572, 3.568, 18.091], [4.269, 5.443, 15.326], [6.755, 0.222, 13.658], [6.659, 7.009, 11.866], [3.494, 0.218, 17.61], [7.136, 0.963, 11.687], [10.132, 8.717, 17.714], [2.282, 2.007, 17.06], [6.758, 5.705, 13.206], [6.803, 4.142, 15.294], [9.824, 10.426, 17.306], [6.505, 6.323, 16.041], [1.644, 6.261, 14.847], [5.805, 0.105, 16.446], [0.495, 5.41, 17.747], [10.064, 1.696, 13.483], [8.921, 10.486, 11.096], [3.51, 5.437, 18.911], [3.568, 7.206, 14.167], [2.479, 6.012, 16.943], [5.927, 2.4, 16.778], [9.014, 1.852, 20.16]]}, "structure_after_r2SCAN": {"cell_angstrom": [10.5, 10.5, 29.0], "elements": "Si Si O O O Si O Si Si O O Si O O Si O O O O O O Si O O Si Si Si Si O O O Si O O O O Si O Si O O O O O Si O O O Si O O Si O Si O O Si O O O Si O Si O O O O O Si O Si O O O O Hf O Hf O Hf O O Hf O Hf Hf O O Hf O O O Hf O Hf O Hf O O O Hf O Hf O Hf Hf O Hf O O O O O O O O O O O O Hf O O O O Hf Hf O O Hf O O O Hf Hf Hf O Hf O O Hf O O O O O Ti O Ho O Ho O O Ti Ho O O O O O O Ho Ho Ho O", "tags": "011011000100011110110110101111011001110111111100100100111010000011000100212111112222122221121212211111221112212111212121221212121222212221112211111111111111111111111", "positions_angstrom": [[5.265, 9.789, 6.154], [7.597, 5.719, 9.181], [10.65, 6.559, 13.198], [4.364, 3.748, 6.559], [8.655, 5.277, 10.366], [0.937, 7.028, 11.877], [2.082, 4.79, 7.209], [4.171, 7.804, 8.167], [0.012, 1.104, 6.881], [3.424, 9.614, 11.833], [4.382, 6.175, 7.886], [0.307, 8.926, 5.889], [2.952, 1.602, 7.364], [8.718, 3.433, 13.083], [9.352, 8.889, 11.124], [0.703, 5.918, 10.724], [4.707, 2.344, 15.173], [5.263, 8.869, 7.531], [10.414, 3.399, 11.176], [9.494, -0.157, 15.227], [6.665, 4.502, 8.679], [3.769, 8.13, 11.33], [1.8, 2.935, 9.089], [0.81, 10.486, 5.992], [10.372, 1.204, 14.888], [8.231, 9.89, 6.126], [0.628, 5.479, 14.327], [4.007, 3.777, 14.932], [3.908, 4.084, 13.264], [3.967, 1.748, 11.989], [0.596, 0.721, 8.379], [7.288, 3.925, 13.61], [8.677, 5.77, 17.69], [3.448, 6.298, 5.518], [4.139, 8.991, 5.228], [0.828, 4.077, 13.513], [3.995, 0.432, 11.014], [7.308, 2.579, 10.304], [2.056, 1.378, 8.697], [2.595, 7.186, 12.048], [9.257, 8.15, 9.7], [9.941, 5.239, 15.387], [6.649, 6.692, 10.127], [6.222, 2.938, 12.848], [10.186, 4.725, 10.267], [5.489, 0.093, 10.616], [1.498, 8.148, 5.098], [10.365, 4.466, 8.685], [10.274, 3.12, 12.766], [6.758, 9.815, 5.467], [2.825, 8.132, 7.309], [6.1, 3.277, 9.591], [8.307, 6.558, 7.978], [2.994, 7.885, 5.701], [3.909, 7.983, 9.748], [2.892, 0.61, 9.826], [4.723, 3.163, 12.185], [8.932, 0.849, 6.518], [8.202, 8.08, 12.084], [9.318, 9.075, 5.2], [3.603, 5.219, 6.779], [0.397, 2.699, 6.77], [4.455, 2.186, 7.165], [5.073, 0.924, 6.328], [5.008, 3.849, 10.735], [0.362, 8.501, 11.597], [5.297, 2.321, 8.564], [10.45, 8.149, 7.307], [1.056, 3.74, 7.879], [5.08, 7.543, 12.15], [9.045, 8.014, 8.137], [8.076, 9.159, 7.559], [2.837, 5.546, 23.672], [4.712, 8.54, 18.761], [9.833, 5.545, 23.668], [8.81, 7.843, 18.388], [8.206, 8.003, 16.454], [5.309, 6.76, 19.324], [10.235, 6.989, 19.571], [8.019, 0.589, 19.65], [9.826, 2.736, 23.728], [2.832, 0.295, 23.678], [1.084, 1.587, 23.306], [1.088, 0.333, 21.722], [7.561, 9.486, 14.97], [9.839, 9.424, 22.208], [9.838, 0.296, 23.679], [1.083, 3.06, 21.919], [4.585, 6.835, 23.304], [6.267, 4.309, 20.058], [6.487, 9.689, 20.119], [6.334, 7.985, 23.731], [8.125, 4.865, 19.43], [6.33, 0.295, 23.664], [1.105, 8.754, 19.463], [8.092, 0.328, 21.722], [2.836, 4.173, 22.2], [9.975, 4.32, 20.048], [9.633, 9.344, 20.057], [2.825, 9.553, 20.173], [4.491, 3.39, 19.426], [6.174, 1.525, 19.149], [9.83, 4.17, 22.202], [8.071, 5.582, 21.722], [1.16, 5.561, 19.556], [4.594, -0.002, 19.457], [1.064, 0.18, 18.539], [6.328, 4.175, 22.204], [2.837, 2.737, 23.728], [8.749, 10.323, 17.892], [2.835, 7.987, 23.73], [7.306, 6.859, 19.493], [3.515, 7.928, 15.928], [3.246, 1.667, 19.387], [8.089, 8.306, 21.919], [9.682, 2.412, 15.702], [6.33, 5.543, 23.682], [1.17, 0.735, 15.79], [4.573, 0.326, 21.716], [2.504, 3.96, 20.117], [6.335, 9.417, 22.201], [6.327, 2.735, 23.728], [2.273, 7.13, 19.008], [4.586, 8.302, 21.911], [6.065, 7.959, 14.881], [4.58, 1.586, 23.298], [9.924, 3.939, 16.994], [4.582, 3.05, 21.903], [4.682, 3.034, 17.568], [8.084, 6.835, 23.306], [1.088, 8.306, 21.909], [1.089, 5.583, 21.717], [8.077, 3.055, 21.909], [1.048, 1.977, 19.76], [1.088, 6.839, 23.3], [2.836, 9.423, 22.202], [4.589, 5.579, 21.72], [5.05, 8.8, 16.746], [0.864, 2.687, 17.95], [5.731, 6.847, 17.351], [8.08, 1.589, 23.3], [9.84, 7.985, 23.731], [2.657, 3.738, 15.832], [8.167, 3.352, 17.993], [4.686, 5.247, 15.368], [7.188, 0.184, 13.567], [6.856, 6.901, 11.881], [4.15, 0.057, 17.432], [7.24, 0.884, 11.56], [10.717, 8.53, 17.521], [2.836, 1.79, 16.937], [7.011, 5.52, 13.171], [7.166, 3.897, 15.221], [10.419, 10.24, 17.106], [7.137, 6.145, 15.879], [2.04, 6.088, 14.812], [6.447, -0.129, 16.29], [0.985, 5.178, 17.634], [10.565, 1.603, 13.321], [9.042, 10.415, 11.088], [4.146, 5.29, 18.728], [4.0, 6.893, 14.11], [2.91, 5.898, 16.897], [6.389, 2.149, 16.655], [9.649, 1.665, 20.03]]}, "notes_on_the_results": {"known_limit": "Where our DFT code holds a lanthanide's 4f shell in the core, it uses pslibrary's PAW files with an added f projector. That projector was set by agreement with VASP, so a repeat in VASP isn't wholly independent. "}, "run_times": ["melt and quench of 2 cells with the learned potential PET-MAD, 64 runs (165 atoms): 2,099 to 6,058 s each on 4 vCPUs (AMD EPYC, Intel Xeon).", "r²SCAN relaxation in our DFT code, 128 runs (165 atoms): 140 to 911 s each on 16 vCPUs (AMD EPYC, Intel Xeon).", "HSE06 single point in our DFT code, 4 runs (165 atoms): 481 to 736 s each on 16 vCPUs (AMD EPYC)."]}